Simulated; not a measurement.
{"formula": "V3Cr3Si2", "space_group": "R32", "property": "plasma frequency and Fermi velocity", "method": {"name": "r²SCAN", "program": "The DFT code and BoltzTraP2 26.3.1", "known_error": "In our tests on 28 metals, its plasma frequencies missed the measured ones by 13% in the median and were mostly too high, most of all in the magnets Fe and FeSn, at 1.7 and 2.6 times the measured."}, "notes": ["BoltzTraP2 interpolated the bands from 226 irreducible k-points. The sums over the Fermi surface are at 300 K, without spin–orbit coupling. The plasma frequency is Drude's, unscreened. All electrons are taken to have one mean free path λ, which isn't calculated. Correlations that make electrons heavier are left out.", "The remaining notes are on the crystal's structure and ground state.", "r²SCAN puts the magnetic metals Cr, Fe and Co too low in energy beside many of their compounds, so one that has been made can seem unstable, most of all where that element is among its competing phases."], "values": {"plasma_frequency_eV": 2.99, "rms_fermi_velocity_1e5_m_per_s": 3.1, "resistivity_times_mean_free_path_1e-16_ohm_m2": 17.3, "lowest_plasma_frequency_eV": 2.97, "highest_plasma_frequency_eV": 3.02, "resistivity_times_mean_free_path_along_best_axis_1e-16_ohm_m2": 17.0, "resistivity_times_mean_free_path_along_worst_axis_1e-16_ohm_m2": 17.5}, "structure": {"cell": {"a": 6.46, "c": 7.923}, "sites": [["V", "9d", 0.7499, 0, 0], ["Cr", "9e", 0.2499, 0, 0.5], ["Si", "6c", 0, 0, 0.2509]], "relaxed_in": "r²SCAN", "starting_structure": "a calculated one from the Materials Project"}, "ground_state": {"method": "r²SCAN", "program": "dft", "energy_above_hull_meV_per_atom": 5, "magnetic_order": "none"}, "notes_on_the_results": {"notes": ["The plasma frequency is 2.97 eV in the ab plane and 3.02 along c, with a root mean square of 2.99. On their own k-mesh, these sums have 0.42 states per eV and atom at the Fermi level.", "The resistivity times λ is 17.5 × 10⁻¹⁶ Ω m² in the ab plane and 17.0 along c, with a harmonic mean of 17.3."]}, "run_times": {"this_property": ["r²SCAN single point with band energies, 2 runs (8 atoms, 500 k-points): 20 s (bands at 88 k-points) and 28 s (bands at 226 k-points) on 4 vCPUs (AMD EPYC).", "r²SCAN single point with band energies (8 atoms, 500 k-points, bands at 320 k-points): 11 s on 16 vCPUs (AMD EPYC).", "BoltzTraP2, band interpolation and Boltzmann transport, 2 runs (8 atoms, 8 bands): 3 s (88 irreducible k-points) and 4 s (226 irreducible k-points) on 4 vCPUs (AMD EPYC).", "Together these used 6.6 vCPU-minutes."]}}